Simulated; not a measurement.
{"formula": "Ca2PdAuAl4", "space_group": "Amm2", "property": "Mössbauer parameters", "of": {"nucleus": "197Au"}, "method": {"name": "r²SCAN", "program": "dft", "known_error": "Those of linear gold(I) were 11 to 38% too small, and those of square-planar gold(III) up to 1.9 mm/s off, most of all where the measured one is near zero."}, "notes": ["Spin–orbit coupling is left out, which can move the gradients at and beside Au. In our tests it moved some heavy elements' by next to nothing, and Bi's in Bi₂Se₃ by over half.", "The line was fitted to shifts from −1.47 to +2.45 mm/s, so one outside that range may be further off."], "values": {"sites": {"Au": {"isomer_shift_mm_per_s": null, "quadrupole_splitting_mm_per_s": -1.39, "Vzz_1e21_V_per_m2": -12.5, "asymmetry": 0.52, "Vzz_axis": "along b"}}}, "structure": {"cell": {"a": 7.216, "b": 4.262, "c": 10.458}, "sites": [["Ca", "2a", 0, 0, 0], ["Ca", "2b", 0.5, 0, 0.1233], ["Pd", "2a", 0, 0, 0.2766], ["Au", "2b", 0.5, 0, 0.8429], ["Al", "4c", 0.1896, 0, 0.7152], ["Al", "4c", 0.3021, 0, 0.4048]], "relaxed_in": "r²SCAN", "starting_structure": "a calculated one from the Open Quantum Materials Database"}, "ground_state": {"method": "r²SCAN", "program": "dft", "energy_above_hull_meV_per_atom": 23, "magnetic_order": "none"}, "notes_on_the_results": {"notes": ["The parameters are for atoms at rest. Velocities are for the γ ray of 77.3 keV. The splitting has the sign of eQVzz, for the ground level's tabulated quadrupole moment Q of +547 mb (Stone, IAEA, INDC(NDS)-0833, 2021).", "At Au the isomer shift comes out as +5.33 mm/s.", "By Löwdin's projections in the DFT code, Au's d orbitals hold 9.53 electrons, and dxy + dx²−y² − (dxz + dyz)/2 − dz² is +0.01, with z along the axis of Vzz. These counts move charge from anions to cations, so they compare only between sites with like neighbours, and to about 0.03 electron. A positive imbalance makes Vzz more positive, but uneven p orbitals, which aren't counted, often outweigh it.", "The isomer shift is against a source in Pt, from the density at the nucleus by a straight line that is fitted to the measured shifts of 12 sites. It misses those by nearly a fifth of their range, so the shift isn't given as a value."]}, "run_times": {"this_property": ["r²SCAN single point with electric field gradients (8 atoms, 2,520 k-points): 3.3 min on 4 vCPUs (Intel Xeon).", "r²SCAN single point with electric field gradients on a coarser k-mesh as a check (8 atoms, 1,344 k-points): 39 s on 4 vCPUs (Intel Xeon).", "r²SCAN single point (8 atoms, 576 k-points): 32 s on 4 vCPUs (AMD EPYC).", "Together these used 18 vCPU-minutes."]}}